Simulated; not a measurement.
{"fragment": "MoH2Cp2", "formula": "MoC10H12", "covered_by": "H*, 18 in the cell, or 10.8 a nm²", "abbreviations": {"Cp": "cyclopentadienyl, C5H5"}, "face": "Mo(321)", "about": "Part of a network of reactions for the thermal atomic layer deposition of Mo on itself. The slab was cut from the crystal at rev-vdW-DF2's lattice (a = 3.149 Å), and is 8.2 Å thick, with its lowest 45% of atoms held. It has narrow (110) terraces, between close-packed steps. In rev-vdW-DF2's tests of this slab with Cl, CO and an adatom, a finer k-mesh than the energies' moved an energy of adsorption by up to 0.02 eV (0.9%), a wider cell (where the site was the same) by 0.010 eV (0.5%), and more held layers by 0.007 eV (0.4%), where the percentages are of those energies' mean size.", "method": "Plane-wave PAW DFT in our DFT code. rev-vdW-DF2 made the structures and vibrations, from starts that learned potentials proposed, and r²SCAN+rVV10, optB88-vdW and RPBE are single points on those structures. optB88-vdW is close kin to rev-vdW-DF2, so their agreement shows little. RPBE has no dispersion, so it binds large fragments too weakly, to the slab and to each other. A star marks what is adsorbed. Energies are electronic, with no zero-point energy unless they say so. PET-MAD ran with D3 dispersion. The slab is Mo99, with its lowest 45 atoms held, in a cell of 1.67 nm² by 25 Å, with a dipole correction. Its k-mesh is 2×2 shifted for structures and 2×2 shifted for energies, which are extrapolated from a Gaussian smearing of 0.2 eV. Each energy had a search for lower electronic states. rev-vdW-DF2's also tested for a magnet, and the other methods have spin only where it found one. In a bond or a structure the slab's atoms are marked (s) and the layer's (l), and z is from the slab's highest atom under the layer alone. Atoms count as bonded within 1.22 times the sum of their covalent radii plus 0.1 Å, and hollows of different stacking aren't told apart. Wavenumbers are with the slab held still, so by the reduced mass the stretch of a bond to one of its atoms is too low, by up to about half where that atom is much the lighter. The layer is held still too, so the stretch of a heavy atom's bond to one of its light atoms can be several times too low. The layer's copies are spectators, and whatever the equation names is added to them. Every structure has that same count, which stay whole on the slab but are arranged anew, and its energy is taken against the layer alone, as its own search arranged it, which needn't be the lowest way. What is added can squeeze the spectators into the rest of a small cell, which can cost more than on a wide face at this coverage. Only a metal atom that is added, bare or in a complex, may bond to spectators, and not if one of its ligands is their like. Any other bond to one counts as another species, and so as another step. Whether such a layer would form, or last at a process's temperature, isn't tested here.", "the_layer_alone_in_rev-vdW-DF2": {"copies_by_their_bonds": {"H to 2 Mo": 9, "H to 3 Mo": 9}}, "known_errors": ["Against 9 binding energies of H, O and small molecules on Ru, Rh and Ir, derived from measurements, the mean absolute error was 0.33 eV (29% of the mean size) in rev-vdW-DF2, 0.49 (43%) in r²SCAN+rVV10, 0.33 (29%) in optB88-vdW and 0.29 (25%) in RPBE. In rev-vdW-DF2, all of them were too strong. RPBE's error is mostly that of NH₃ and two alkanes, which it binds too weakly or not at all. In rev-vdW-DF2, 7 differences between them of over 0.2 eV (0.61 on average) were 25% off, and 100% had the right sign. So rev-vdW-DF2 missed our pass mark (0.2 eV and 25%, with differences under 50% off and 85% right in sign). Trends between faces are barely tested. No measured case had a halogen, a precursor or a large ligand, or was on Mo or a compound.", "In all 26 whole reactions that were checked against tabulated enthalpies (of metal halides, carbonyls and RuO₄), all four methods put the way from the gaseous precursor to the film too far uphill, by a mean 1.6 to 1.9 eV a molecule (47% to 57% of the mean size). Their spread doesn't show this error, and how it's shared among the steps is unknown.", "That check is of clean faces. Among spectators only two values were checked, water's binding among O on Ru and CO's barrier to burning among O on Rh (with 0.44 of a layer, against the measured 0.5), and the mean absolute error was 0.18 eV (20% of the mean size) in rev-vdW-DF2, 0.33 (37%) in r²SCAN+rVV10, 0.18 (21%) in optB88-vdW and 0.27 (30%) in RPBE. These are too few for a pass.", "A lower arrangement may exist. A fragment that is no step's reactant has seldom had such a start.", "Of 161 random states and tops on covered faces, a search twice as long from another seed found one lower by over 0.1 eV for 29 (18%), by 1.12 eV at most, and only a higher one for 25. It found one for 1 of the 2 that had none.", "In 14 random cases with no spin in the narrower cells, VASP's r²SCAN+rVV10 gave the saddles' heights over their two ends within 0.008 eV of this program's on average (1.0% of their mean size), and 0.04 eV at worst."], "search": "The learned potential PET-MAD relaxed 56 starts, and then 48 changes to the lowest. The starts brought the free molecule down onto the layer or into a hole in it, or took its poses from the clean face, so a lower form may lie behind a barrier. Some were set aside, as it bonded to a spectator (2 starts); it broke up (2 starts). Another learned potential relaxed the lowest again. DFT relaxed 4 of the proposed structures.", "reaction": "MoH2Cp2(g) → MoH2Cp2*", "its_energy_eV": {"covered": {"rev-vdW-DF2": -3.13, "r²SCAN+rVV10": -3.52, "optB88-vdW": -2.66, "RPBE": -0.33, "range": "3.19 eV, 132% of their mean size (0.86 eV without RPBE)", "signs": "agree"}, "clean": {"rev-vdW-DF2": -4.55, "r²SCAN+rVV10": -5.07, "optB88-vdW": -4.32, "RPBE": -2.2}}, "rise_from_the_clean_face_eV": {"rev-vdW-DF2": 1.42, "r²SCAN+rVV10": 1.54, "optB88-vdW": 1.66, "RPBE": 1.88, "range": "0.46 eV, 28% of their mean size (0.24 eV without RPBE)", "signs": "agree"}, "entrance": "PET-MAD pressed the molecule through the layer onto the slab and lifted it off in several ways, and DFT relaxed only the highest point of the lowest one or two, with the height of its centre held and springs that keep its bonds from stretching far, which can raise it. A point whose layer then moved by over 0.8 Å is passed over, so the easiest way in may be lower. It lay 3.5 Å from the slab, and at -0.61 eV against the free molecule in rev-vdW-DF2. So no clear barrier over the gas was seen, but the potential may hide one further in.", "in_rev-vdW-DF2": {"bonded": "Mo to 6 Mo; C to 1 Mo (×2); C to 2 Mo (×2); C to 3 Mo; H to 1 Mo (×2)", "bonded_on_the_clean_face": "Mo to 6 Mo; C to 1 Mo (×3); C to 3 Mo (×2); C to 2 Mo; H to 1 Mo (×2)", "bonds_to_the_slab_Å": {"Mo1–Mo(s)": [2.81, 2.91, 2.97, 3.12, 3.21, 3.25], "C2–Mo(s)": [2.16], "C4–Mo(s)": [2.39, 2.61], "C6–Mo(s)": [2.17], "C8–Mo(s)": [2.27, 2.43], "C10–Mo(s)": [2.52, 2.58, 2.59], "H22–Mo(s)": [1.84], "H23–Mo(s)": [1.92]}, "own_bonds_Å": {"C2–C4": 1.46, "Mo1–C6": 2.55, "C4–C6": 1.52, "C6–C8": 1.52, "C2–C10": 1.47, "C8–C10": 1.51, "Mo1–C12": 2.38, "Mo1–C14": 2.41, "C12–C14": 1.42, "Mo1–C16": 2.38, "C14–C16": 1.42, "Mo1–C18": 2.32, "C16–C18": 1.44, "Mo1–C20": 2.32, "C12–C20": 1.42, "C18–C20": 1.44, "Mo1–H22": 1.83, "Mo1–H23": 1.81}, "bader_charge_e": -1.29, "bader_charges_e": {"Mo1": 0.9, "C2": -0.21, "C4": -0.28, "C6": -0.33, "C8": -0.3, "C10": -0.28, "C12": -0.11, "C14": -0.09, "C16": -0.12, "C18": -0.18, "C20": -0.12}, "work_function_eV": {"the_layer_alone": 5.09, "with_it": 3.89}, "wavenumbers_cm-1": "68 78 94 104 120 132 146 167 237 260 291 304 321 330 419 438 544 558 571 594 628 634 674 697 739 769 786 790 815 817 828 863 870 876 900 906 930 948 983 996 1002 1028 1043 1055 1055 1083 1104 1142 1175 1197 1238 1254 1268 1331 1356 1403 1410 1439 1476 2944 2979 2997 3031 3075 3086 3092 3126 3138 3148", "to_the_nearest_spectators_Å": ["H23–H(l) 2.11", "H11–H(l) 2.32", "H19–H(l) 2.33"], "structure_Å": "Mo1 0.00 0.00 1.14; C2 -4.42 1.74 2.00; H3 -4.93 2.35 2.75; C4 -3.00 1.80 1.70; H5 -2.36 2.54 2.22; C6 -2.49 0.38 1.53; H7 -2.03 -0.05 2.43; C8 -3.73 -0.41 1.16; H9 -3.70 -1.46 1.48; C10 -4.92 0.44 1.52; H11 -5.76 -0.02 2.06; C12 -0.04 0.67 3.43; H13 -0.94 1.04 3.90; C14 0.95 1.47 2.79; H15 0.92 2.55 2.68; C16 1.97 0.62 2.32; H17 2.89 0.95 1.83; C18 1.61 -0.74 2.63; H19 2.26 -1.61 2.56; C20 0.36 -0.70 3.33; H21 -0.17 -1.55 3.74; H22 -0.51 1.75 0.93; H23 -0.77 -1.63 1.32; Mo(s) -0.55 -0.81 -1.60; Mo(s) 1.82 0.51 -1.50; Mo(s) -2.49 0.70 -0.61; Mo(s) -0.20 2.22 -0.82; Mo(s) 1.97 -1.61 -0.04; Mo(s) -0.42 -2.98 0.00; Mo(s) -4.50 2.44 -0.05; Mo(s) -4.85 -0.49 -0.81; Mo(s) -6.90 0.99 -0.04; H(l) -2.29 -2.61 0.25; H(l) -7.55 -0.72 0.75; H(l) 3.67 -2.04 0.76"}, "doubts": ["Some of these results are doubtful; see the notes after them."], "notes_on_the_results": {"doubts": ["MoH2Cp2* has a ring that lies on the surface, and holds its Mo by only one carbon, so it's well on the way to splitting.", "MoH2Cp2* on the clean face has a ring that lies on the slab, and holds its Mo by only one carbon, so it's well on the way to splitting.", "On PET-MAD 18 of 112 starts of MoH2Cp2* on the clean face broke up, so it may split as it lands. Its state is only the lowest that stayed whole."]}, "run_times": ["a search for a fragment's layers with the learned potential PET-MAD (139 atoms): 1,909 s on 16 vCPUs (AMD EPYC).", "anneals by molecular dynamics, and relaxations with a learned potential, and not DFT (117 atoms): 124 s on one shared H100.", "relaxations with a learned potential, and not DFT, 2 runs (117 to 140 atoms): 2 s each on one shared H100.", "rev-vdW-DF2 relaxation of a slab in our DFT code, 8 runs (117 to 140 atoms): 101 to 1,233 s each on 16 vCPUs (AMD EPYC, Intel Xeon).", "rev-vdW-DF2 single point on a slab in our DFT code, with a search for lower electronic states, 7 runs (117 to 140 atoms): 66 to 1,616 s each on 16 vCPUs (AMD EPYC, Intel Xeon).", "a search for a fragment's poses with the learned potential PET-MAD (122 atoms): 1,407 s on 16 vCPUs (AMD EPYC).", "a search for a fragment's poses among spectators with the learned potential PET-MAD (140 atoms): 1,611 s on 16 vCPUs (Intel Xeon).", "r²SCAN+rVV10 single point on a slab in our DFT code, with a search for lower electronic states, 3 runs (117 to 140 atoms): 314 to 363 s each on 16 vCPUs (AMD EPYC).", "optB88-vdW single point on a slab in our DFT code, with a search for lower electronic states, 4 runs (117 to 140 atoms): 72 to 698 s each on 16 vCPUs (AMD EPYC, Intel Xeon).", "RPBE single point on a slab in our DFT code, with a search for lower electronic states, 4 runs (117 to 140 atoms): 67 to 693 s each on 16 vCPUs (Intel Xeon).", "rev-vdW-DF2 force constants of an adsorbate by finite differences in our DFT code, 4 runs (140 atoms): 1,045 to 3,584 s each on 16 vCPUs (AMD EPYC, Intel Xeon).", "rev-vdW-DF2 relaxation with a molecule's height held in our DFT code, with the learned potential PET-MAD choosing the steps, 2 runs (140 atoms): 1,676 to 2,020 s each on 16 vCPUs (AMD EPYC).", "a single point in our DFT code, with no result as it passed its time limit: 10,804 s on 16 vCPUs (AMD EPYC).", "r²SCAN+rVV10 single point on a slab in our DFT code, with a search for lower electronic states (140 atoms): 4,388 s on 32 vCPUs (AMD EPYC)."]}